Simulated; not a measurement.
{"property": "how strain changes a hop's barrier", "host": "orthorhombic Si2N2O", "formula": "Si2N2O", "defect": "an interstitial Al", "symbol": "Al_i", "method": "Plane-wave PAW DFT, in a supercell of 160 sites with one k-point away from Γ, Gaussian smearing of 0.01 eV and no symmetry, at 0 K and without vibrations, dispersion or spin–orbit coupling. The starts are the lowest form and the highest saddle of the lowest path for long-range travel that a search with elastic bands had found in r²SCAN, without strain and with an older build. r²SCAN relaxed the atoms to 0.005 eV/Å without strain, and to 0.01 at each strain of the series. The saddle, to twice those forces, came from a minimum-mode search that tested its curvature and order once but not its ends, and was mostly followed by relaxations across that mode and our own Newton steps along it. HSE06 and PBEsol each moved the atoms again, without strain. Each method has its own lattice and elastic constants, and its cutoff's middle is 570 eV in r²SCAN, 510 eV in HSE06 and 510 eV in PBEsol. Each relaxed cell was searched for lower electronic states. A strained one starts from the unstrained structure and magnetic order, so another form may come lower under strain. Dipoles come from the stress less the perfect supercell's, averaged over the defect's own symmetry. Charged formation energies have Kumagai and Oba's correction, with r²SCAN's static permittivity and its slope in the strain. Their dipoles take the band edge's own slope, in place of the program's estimated offset. A barrier is a plain difference of energies.", "known_error": "This kind missed its check against measurements. The main methods missed five measured migration volumes, all small, by 93% of their mean size on average. Only one was in a host with a gap, germanium, where r²SCAN has the right sign but over twice the size. No saddle's anisotropy was checked. A migration volume can depend on the supercell's size, mostly in oxides and Ge. In r²SCAN a larger supercell changed 13 of 77 migration volumes by over 10% and 0.5 Å³, with a median of 19% among those. Ten of them were among the 32 in oxides, and two among the five in Ge.", "definitions": "Strain and stress are positive in tension. The conventional cell's a lies along x and its b in the plane of x and y, and tensors are listed as xx, yy, zz, yz, xz and xy. The elastic dipole is minus the formation energy's slope in the strain, with the atoms' chemical potentials fixed. The relaxation volume is that energy's slope in the pressure, where 1 Å³ is 6.24 meV/GPa. It's the crystal's change of volume at a fixed number of sites. An atom's listed neighbours are only its nearest, and may leave out bonds that are over about a tenth longer. A charged defect's values depend on where its electrons go, and have the Fermi level tied to the valence band's top unless they name the conduction band. Where a strain splits either edge, dipoles and slopes take its mean. The barrier is the saddle's energy over the lowest form's, which needn't lie beside it, and leaves out the defect's formation. The migration dipole is the saddle's less the mean over the lowest form's orientations, and a positive migration volume means that pressure raises the barrier. Under biaxial strain the crystal is a film on the named plane with a free face, and under uniaxial stress a bar along the named direction with free sides, both by linear elasticity.", "notes": ["In its lowest form the added Al has taken a site of Si, and the atom between the sites is the Si that it ousted.", "This charge needn't be the stable one at a given Fermi level.", "Without strain, one such path runs only along one line, or any equivalent one, and the search found none as low that spreads further."], "host_crystal": {"space_group": "Cmc2_1", "a_b_c_Å": {"r²SCAN": [8.885, 5.501, 4.856], "HSE06": [8.887, 5.506, 4.857], "PBEsol": [8.92, 5.517, 4.864]}, "volume_per_atom_Å3": {"r²SCAN": 11.87, "HSE06": 11.88, "PBEsol": 11.97}, "bulk_modulus_GPa": {"r²SCAN": 134, "HSE06": 143, "PBEsol": 123}, "elastic_constants_in_r²SCAN_GPa": {"C11": 322, "C12": 78, "C13": 51, "C22": 245, "C23": 31, "C33": 338, "C44": 144, "C55": 64, "C66": 79}, "band_gap_eV": {"r²SCAN": 5.63, "HSE06": 6.59, "PBEsol": 4.95}, "gap_under_pressure_meV_per_GPa": {"r²SCAN": 66.4, "HSE06": 57.8, "PBEsol": 64.8}}, "lowest_form": {"charge": 1, "net_spin_μB": 0, "structure_in_r²SCAN": {"point_group_within_0.1_Å": "1", "in_words": "One Al has 3 N at 1.77 to 1.89 Å and 1 O at 1.83 Å, and lies on a site of Si, which in the perfect crystal has 4 neighbours at a mean 1.70 Å. One Si lies between the sites, with 1 O at 1.81 Å and 1 N at 1.96 Å. The host's other largest moves are O by 0.43 Å.", "nearest_atoms_Å": ["Si -0.77 0.47 1.00", "Al 0.77 -0.47 -1.00", "N 1.00 -2.07 -1.70", "N 1.70 0.86 -1.71", "O -0.98 0.02 -0.75", "N 0.92 -0.52 0.88"]}, "Bader_charges_and_volumes_in_r²SCAN": "Al +2.54 e and 3.6 Å³; Si +1.55 e and 13.6 Å³; the perfect host's N -2.41 e and 17.5 Å³; the perfect host's O -1.70 e and 17.9 Å³; the perfect host's Si +3.26 e and 3.0 Å³", "elastic_dipole_eV": {"r²SCAN": [4.4, 10.1, 9.9, -0.2, -1.2, -0.4], "HSE06": [4.9, 10.6, 10.4, -0.3, -1.3, -0.4], "PBEsol": [2.8, 8.3, 8.2, -0.3, -1.0, -0.4]}, "relaxation_volume_Å3": {"r²SCAN": 10.2, "HSE06": 10.1, "PBEsol": 8.8}, "relaxation_volume_with_the_Fermi_level_at_the_conduction_band_Å3": {"r²SCAN": 20.9, "HSE06": 19.4, "PBEsol": 19.2}}, "saddle": {"charge": 1, "net_spin_μB": 0, "structure_in_r²SCAN": {"point_group_within_0.1_Å": "m", "in_words": "One Al lies between the sites, with 1 O at 1.90 Å. The host's other largest moves are O by 0.30 Å.", "nearest_atoms_Å": ["Al 0.00 0.00 0.00", "O 0.00 -1.78 0.65", "O 0.00 1.76 -1.99"]}, "Bader_charges_and_volumes_in_r²SCAN": "Al +1.01 e and 16.8 Å³", "elastic_dipole_eV": {"r²SCAN": [4.1, 14.1, 4.4, -3.5, 0.0, 0.0], "HSE06": [3.4, 13.5, 4.1, -3.6, 0.0, 0.0], "PBEsol": [2.5, 11.5, 3.2, -3.3, 0.0, 0.0]}, "relaxation_volume_Å3": {"r²SCAN": 10.1, "HSE06": 8.7, "PBEsol": 8.4}, "relaxation_volume_with_the_Fermi_level_at_the_conduction_band_Å3": {"r²SCAN": 20.7, "HSE06": 18.0, "PBEsol": 18.8}}, "hop": {"largest_moves_between_its_ends": "Al by (0.0, -1.2, -1.9) Å", "barrier_eV": {"r²SCAN": 0.72, "HSE06": 0.57, "PBEsol": 0.51}, "migration_dipole_eV": {"r²SCAN": [-0.3, 4.0, -5.5, -3.5, 0.0, 0.0], "HSE06": [-1.5, 2.9, -6.3, -3.6, 0.0, 0.0], "PBEsol": [-0.3, 3.3, -5.0, -3.3, 0.0, 0.0]}, "migration_volume_Å3": {"r²SCAN": -0.2, "HSE06": -1.4, "PBEsol": -0.4}, "slopes_of_the_barrier": {"meV_per_%_of_biaxial_strain": {"(0 0 1)": {"r²SCAN": -50, "HSE06": -33, "PBEsol": -43}}, "meV_per_%_of_strain_under_uniaxial_stress": {"[1 0 0]": {"r²SCAN": 9, "HSE06": 16, "PBEsol": 7}}}, "classical_rates_with_an_assumed_prefactor_of_1e13_per_s": {"at_400_°C": {"log10_of_hops_per_s": {"r²SCAN": 7.6, "HSE06": 8.8, "PBEsol": 9.2}, "factor_at_1_GPa_of_pressure": {"r²SCAN": 1.0, "HSE06": 1.2, "PBEsol": 1.0}, "range_of_the_methods_in_decades": 1.5}}}, "agreement_of_the_methods": "Each of the defect's volumes and slopes has 3 methods. Of the 7 that aren't close to zero, they agree on every sign, and their range is a median 16% of the largest size.", "series_in_r²SCAN": {"hydrostatic_pressure": {"volume_change_%": [-1.5, 0.0, 1.5], "pressure_GPa": [1.95, 0.0, -2.08], "lowest_form": {"mean_distance_from_Al_to_its_3_nearest_N_Å": [1.807, 1.811, 1.815]}, "saddle": {"mean_distance_from_Al_to_its_1_nearest_O_Å": [1.892, 1.897, 1.904]}, "barrier_eV": [0.728, 0.719, 0.731]}, "biaxial_strain_on_(0 0 1)": {"strain_%": [-2.0, -1.0, 0.0, 1.0, 2.0], "stress_GPa": [-6.44, -3.37, 0.0, 3.68, 7.53], "volume_change_per_unit_strain": 1.76, "lowest_form": {"mean_distance_from_Al_to_its_3_nearest_N_Å": [1.808, 1.809, 1.811, 1.814, 1.82]}, "saddle": {"mean_distance_from_Al_to_its_1_nearest_O_Å": [1.883, 1.891, 1.897, 1.902, 1.906]}, "barrier_eV": [0.907, 0.792, 0.719, 0.69, 0.699]}, "uniaxial_stress_along_[1 0 0]": {"strain_%": [-1.0, 0.0, 1.0], "stress_GPa": [-2.91, 0.0, 2.94], "volume_change_per_unit_strain": 0.57, "lowest_form": {"mean_distance_from_Al_to_its_3_nearest_N_Å": [1.811, 1.811, 1.811]}, "saddle": {"mean_distance_from_Al_to_its_1_nearest_O_Å": [1.895, 1.897, 1.898]}, "barrier_eV": [0.716, 0.719, 0.732]}}, "run_times": ["r²SCAN relaxation and search for lower states of the perfect supercell, in the DFT code (160 atoms): 101 s on 8 vCPUs (AMD EPYC).", "r²SCAN relaxation and search for lower states, in the DFT code (161 atoms): 161 s on 8 vCPUs (AMD EPYC).", "r²SCAN relaxations and searches for lower states under strain of the perfect supercell, in the DFT code, 3 runs (160 atoms): 156 to 574 s each on 8 vCPUs (AMD EPYC).", "r²SCAN relaxations and searches for lower states under strain, in the DFT code (161 atoms): 1,337 s on 8 vCPUs (AMD EPYC).", "r²SCAN saddle search and search for lower states, in the DFT code (161 atoms): 464 s on 8 vCPUs (AMD EPYC).", "r²SCAN saddle searches and searches for lower states under strain, in the DFT code (161 atoms): 5,253 s on 8 vCPUs (Intel Xeon).", "HSE06 relaxation and search for lower states of the perfect supercell, in the DFT code (160 atoms): 24 s on one H200.", "HSE06 relaxation and search for lower states, in the DFT code (161 atoms): 1,595 s on 8 vCPUs (Intel Xeon).", "HSE06 saddle search and search for lower states, in the DFT code (161 atoms): 1,949 s on 8 vCPUs (Intel Xeon).", "PBEsol relaxation and search for lower states of the perfect supercell, in the DFT code (160 atoms): 53 s on 8 vCPUs (AMD EPYC).", "PBEsol relaxation and search for lower states, in the DFT code (161 atoms): 141 s on 8 vCPUs (Intel Xeon).", "PBEsol saddle search and search for lower states, in the DFT code (161 atoms): 240 s on 8 vCPUs (Intel Xeon)."]}